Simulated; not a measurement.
{"formula": "TmFeO3", "space_group": "Pnma", "property": "altermagnetism and spin splitting", "method": {"name": "r²SCAN+U (U = 2.5 eV on Fe)", "program": "our DFT code", "known_error": "Its classing of a given order agreed with a second analysis for all 137 antiferromagnets in our tests, and r²SCAN overstated the largest splitting by 40% in the one metal that we set against photoemission (Yang et al., arXiv:2405.12575)."}, "notes": ["A mean splitting is over a k-mesh with points where symmetry allows no splitting, which in our tests made it typically 5% too low, and can hide most of a small one.", "The class leaves out the moments of the 4f electrons that are held in the core, and so holds only while those have no order of their own.", "The remaining notes are on the crystal's structure and ground state.", "Tm is calculated as trivalent, with its 4f electrons held in the core, so their moment and levels are left out. Its PAW file is pslibrary's, regenerated with an added f projector that was set by agreement with VASP.", "Tm's empty 4f level may really lie below the conduction band, and narrow the gap.", "In our tests on oxides, the gap in r²SCAN with a U missed measured ones by 0.5 eV on average, and was about as often too wide as too narrow.", "r²SCAN+U can choose the wrong magnetic order, or give one to a crystal that really has none."], "values": {"is_altermagnet_without_4f_moments": true, "largest_spin_moment_within_a_sphere_without_4f_moments_μB": 3.93, "wave_type": "d", "mean_splitting_in_the_top_1_eV_of_filled_states_eV": 0.023, "mean_splitting_in_the_bottom_1_eV_of_empty_states_eV": 0.007, "largest_splitting_in_those_filled_states_eV": 0.154, "is_clearly_below_other_sorts_of_order": true, "best_other_order_less_best_altermagnet_meV_per_magnetic_atom": 27}, "structure": {"cell": {"a": 5.558, "b": 7.574, "c": 5.207}, "sites": [["Tm", "4c", 0.0724, 0.25, 0.4781], ["Fe", "4a", 0, 0, 0], ["O", "4c", 0.4532, 0.25, 0.6227], ["O", "8d", 0.1934, 0.5626, 0.6898]], "relaxed_in": "r²SCAN+U (U = 2.5 eV on Fe)", "starting_structure": "a measured one from the Crystallography Open Database"}, "ground_state": {"method": "r²SCAN+U", "program": "our DFT code", "energy_above_hull_meV_per_atom": 0, "magnetic_order_without_4f_moments": "antiferromagnetic"}, "notes_on_the_results": {"notes": ["In the calculated order, spins are opposed in all of the Fe–Fe pairs at 3.79 Å and in all at 3.81 Å. The real crystal's pattern can be another.", "It is an altermagnet, of d-wave type. No translation or inversion takes one spin's atoms to the other's, but a twofold screw rotation does. So the two spins' bands are split, with a sign that changes across two surfaces through Γ. Of the orders that were searched, the best that isn't an altermagnet lies 27 meV per Fe higher. That compares the best order of each sort on the structure and k-points of the search's rougher runs, and so leaves out what each gains by relaxing. An order that alternates from cell to cell is no altermagnet. For each of the 7 distinct ways to double the cell, the one that is most like this order was also run, with no atom moved from this order's own relaxed structure. The lowest of those, which alternates across the (010) planes, lies 28 meV per Fe higher. The energy that is given for the best other order counts the lowest of the doubled cells too.", "The splittings leave out spin–orbit coupling, and are between each band and the same band of the other spin at its k-point. The largest splitting found in the top 1 eV of the filled states is 0.15 eV, between −0.93 and −0.77 eV from the valence top, at a point near k = (0.1, 0.12, 0.25). Bands are paired in order of energy, which understates a splitting where they cross. Here k is in the reciprocal axes of the conventional cell."]}, "run_times": {"this_property": ["Our DFT code, r²SCAN+U single point, 8 runs (spin-polarised): from 14 s (20 atoms, 128 k-points) to 61 s (40 atoms, 4×4×4 k-mesh) on 16 vCPUs (AMD EPYC), summing to 5.9 min."]}}